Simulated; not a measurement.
{"material": "amorphous SiO₂/largely crystalline HfO₂ with an oxide layer of Zr", "family": "dipole layers between amorphous silica and largely crystalline hafnia", "design": {"dopant": "Zr", "codopant": null, "share": 50}, "added_cations_1e14_per_cm2": {"Zr": 7.26}, "method": "Learned potentials made this structure. NEP89 quenched the two films, and PET-MAD relaxed them, and then, with every mass set to 25 u, melted the middle of the stack at 5000 K, held it at 3200 K for 4.5 ps, cooled it to 1400 K in 9 ps and then to 100 K, and relaxed it. r²SCAN at 500 eV (PAW, Γ point, dipole correction) then relaxed it for up to 12 steps, towards 0.12 eV/Å. Atoms tagged 0 stayed where the potentials put them, and those tagged 2 moved as one body. The undoped stacks' and crystalline oxides' values were calculated beforehand in the DFT code, with the same PAW files. A threshold shift is the vacuum step of a blank, which is the same stack with a layer of HfO₂, less this stack's.", "check_against_measurements": "This method missed its check: for six elements, differences between mean shifts were 0.32 V off, where 0.25 was allowed and predicting no change gives 0.44. That supports a large change's direction, and not its size. The other quantities are unchecked. No measured shift was compared for Zr.", "limits": "There is no silicon channel, gate metal or fixed charge, and the layer was put at the interface by hand. The potentials have no explicit long-range electrostatics. PET-MAD's energies favour large dipoles more than r²SCAN's do, so it probably exaggerates differences between layers. The slab's free faces can set its gap. The melt's height is fixed by an assumed volume for each oxide, which the added thickness mostly repeats.", "note": "This is one small glass. Its step scatters from glass to glass by 0.6 to 1.2 V, depending on the layer, so only the mean of many is a prediction. A state's shares are as the DFT code divides it among the atoms, and another division would give other shares.", "zero_of_the_shifts": "The blank only adds HfO₂ to HfO₂, which should shift nothing, yet its vacuum step lies 0.26 ± 0.05 V from that of the stack with no layer, for an unknown cause. So the zero of these shifts is unsure by about that much, and those from the blank were mostly more negative than the measured ones. This layer's mean shift is negative from the blank and positive from the stack with no layer, so the calculation doesn't show which way it moves a threshold.", "threshold_shift_of_all_cells_V": {"mean": -0.075, "standard_error": 0.065, "cells": 125, "mean_from_the_stack_with_no_layer": 0.199}, "r2SCAN": {"vacuum_step_hafnia_less_silica_eV": -1.688, "slab_gap_eV": 4.218, "highest_filled_state_shares": {"Si": 0.0, "O": 0.95, "Hf": 0.04, "Zr": 0.0}, "lowest_empty_state_shares": {"Si": 0.01, "O": 0.36, "Hf": 0.07, "Zr": 0.56}, "threshold_shift_V": 0.16, "largest_force_left_eV_per_angstrom": 0.085, "dopants": {"Zr": {"effective_coordination_number": 5.24, "oxygen_bond_angstrom": 2.09, "share_of_its_oxygens_on_Si": 0.41, "share_of_its_oxygens_on_Hf": 0.73}}, "Si_O_Si_bridges": 37, "oxygens_on_one_Si": 22, "O_O_bonds": 0}, "structure_from_the_learned_potentials": {"cell_angstrom": [10.5, 10.5, 29.0], "elements": "Si O O O O O O O O O Si O Si O O Si Si Si O O O O Si O O O O O Si O O Si O O O Si Si O O O O O O O O Si O Si O O Si Si Si O Si Si Si Si O O Si O O Si O O O Si O O Si O O O Hf Hf Hf O O Hf Hf O O O O Hf O O O Hf O O Hf O O O Hf O O Hf Hf Hf O Hf O O O O Hf O Hf O O O Hf Hf O O O O Hf O Hf O Hf O O O O Hf O O O O O O O Hf O O O O Hf Hf O O O O Zr O O O Zr Zr Zr O O Zr Zr O O O O O Zr O O Zr", "tags": "101111111000101100001001001001001111110001001000101111111000110011000111211211111111222211121212121221211221222221112122212122121222112111211222111111111111111111111111", "positions_angstrom": [[9.74, 5.881, 10.238], [1.604, 3.578, 8.51], [9.484, 1.777, 9.239], [1.338, 3.424, 13.584], [0.746, 6.566, 10.16], [8.084, 9.782, 9.787], [7.507, 0.501, 11.959], [7.482, 3.338, 14.812], [7.204, 8.333, 11.793], [5.848, 6.997, 8.872], [1.526, 3.075, 6.976], [8.261, 9.441, 5.245], [0.118, 3.02, 9.506], [1.726, 1.472, 6.911], [7.199, 6.7, 14.008], [1.362, 1.05, 16.395], [8.939, 3.014, 5.891], [4.393, 4.19, 6.918], [9.164, 0.213, 7.368], [5.529, 4.785, 5.86], [6.835, 3.528, 12.283], [5.599, 0.946, 6.074], [9.341, 0.075, 5.751], [2.008, 8.13, 11.801], [7.541, 5.536, 7.43], [2.897, 3.779, 6.313], [9.233, 5.68, 11.787], [0.413, 10.182, 5.489], [8.28, 0.438, 8.689], [4.777, 6.829, 15.77], [4.138, 5.215, 8.151], [7.196, 8.347, 5.877], [0.8, 2.779, 10.967], [3.488, 6.173, 10.467], [3.03, 0.19, 10.082], [0.533, 2.462, 12.545], [2.959, 9.666, 8.776], [5.039, 4.211, 15.039], [1.435, 9.415, 7.729], [3.192, 10.084, 5.841], [8.231, 4.339, 5.188], [10.487, 9.015, 14.006], [5.116, 2.912, 7.614], [6.744, 0.899, 8.404], [8.57, 6.746, 9.49], [7.1, 5.345, 5.87], [7.702, 2.66, 6.915], [7.386, 6.855, 8.373], [5.948, 8.983, 14.064], [7.171, 6.848, 5.19], [4.261, 0.517, 11.16], [4.771, 5.814, 9.493], [5.374, 3.557, 11.503], [9.792, 4.42, 9.531], [6.339, 7.754, 13.023], [2.223, 7.218, 10.46], [7.047, 9.776, 11.054], [1.708, 10.411, 6.472], [7.702, 8.119, 7.407], [9.097, 1.572, 5.1], [9.549, 9.765, 15.094], [8.802, 0.579, 14.565], [4.488, 10.1, 8.07], [6.295, 1.896, 7.212], [2.861, 8.178, 9.317], [5.46, 9.979, 10.769], [5.653, 8.899, 5.895], [4.717, 10.113, 6.46], [10.487, 3.394, 6.402], [5.582, 4.621, 10.264], [5.951, 2.925, 15.234], [4.851, 2.037, 11.09], [4.712, 6.034, 23.9], [1.314, 4.202, 18.418], [2.7, 4.291, 19.803], [6.151, 9.537, 22.374], [5.279, 2.548, 18.545], [3.739, 2.551, 20.058], [0.702, 2.556, 16.312], [7.969, 0.82, 19.823], [6.565, 8.04, 15.876], [0.901, 0.89, 12.796], [1.172, 9.592, 20.157], [6.443, 9.356, 20.201], [2.27, 6.036, 23.849], [0.9, 2.536, 22.368], [9.963, 9.536, 23.9], [5.036, 0.787, 22.082], [8.984, 9.512, 19.981], [2.664, 0.818, 19.801], [4.078, 0.809, 18.318], [10.285, 7.786, 22.086], [10.46, 9.552, 18.494], [5.037, 7.785, 22.087], [9.427, 2.871, 12.848], [10.286, 4.287, 22.084], [0.972, 4.452, 15.253], [2.27, 2.536, 23.842], [2.458, 5.837, 14.666], [8.816, 4.284, 23.477], [6.154, 2.536, 22.378], [7.873, 4.313, 19.765], [9.963, 6.035, 23.9], [2.613, 7.842, 19.73], [9.006, 2.614, 20.027], [5.036, 4.284, 22.086], [2.312, 0.783, 21.886], [4.058, 4.295, 18.229], [0.902, 6.036, 22.374], [2.27, 9.539, 23.847], [3.564, 4.283, 23.474], [7.521, 2.538, 23.856], [7.564, 4.281, 21.893], [2.726, 0.869, 15.552], [7.908, 7.773, 19.734], [7.797, 1.766, 13.38], [7.564, 0.791, 21.893], [1.178, 2.397, 20.224], [7.563, 7.785, 21.892], [4.711, 9.535, 23.898], [3.564, 0.784, 23.472], [6.484, 2.58, 20.239], [6.15, 6.034, 22.376], [1.472, 0.883, 18.053], [3.565, 7.784, 23.476], [7.521, 9.539, 23.847], [3.737, 9.512, 20.015], [2.314, 4.287, 21.888], [6.587, 0.733, 18.442], [8.816, 7.785, 23.476], [9.964, 2.534, 23.897], [10.285, 0.785, 22.082], [6.644, 7.689, 17.969], [1.194, 6.203, 20.108], [4.712, 2.533, 23.9], [9.33, 4.304, 18.154], [6.42, 6.113, 20.193], [10.467, 2.627, 18.578], [7.521, 6.037, 23.849], [1.591, 8.261, 17.959], [8.956, 6.035, 19.993], [2.314, 7.785, 21.892], [0.901, 9.536, 22.372], [8.817, 0.785, 23.477], [5.345, 9.592, 16.394], [1.122, 6.086, 16.661], [2.856, 8.854, 14.799], [5.74, 1.58, 14.203], [2.761, 7.382, 16.242], [5.007, 6.975, 12.645], [6.548, 4.35, 18.269], [3.739, 6.082, 20.003], [0.008, 5.97, 18.446], [4.248, 5.544, 13.852], [5.239, 9.661, 18.549], [9.433, 0.836, 18.317], [3.718, 0.09, 12.699], [5.217, 5.963, 18.547], [4.44, 0.006, 14.764], [8.428, 8.818, 15.794], [9.478, 7.784, 18.244], [4.231, 4.164, 12.455], [5.57, 2.252, 16.605], [9.754, 5.086, 14.699], [1.694, 9.552, 13.128], [3.981, 7.69, 18.073], [0.244, 10.289, 16.212], [8.358, 4.893, 13.348]]}, "structure_after_r2SCAN": {"cell_angstrom": [10.5, 10.5, 29.0], "elements": "Si O O O O O O O O O Si O Si O O Si Si Si O O O O Si O O O O O Si O O Si O O O Si Si O O O O O O O O Si O Si O O Si Si Si O Si Si Si Si O O Si O O Si O O O Si O O Si O O O Hf Hf Hf O O Hf Hf O O O O Hf O O O Hf O O Hf O O O Hf O O Hf Hf Hf O Hf O O O O Hf O Hf O O O Hf Hf O O O O Hf O Hf O Hf O O O O Hf O O O O O O O Hf O O O O Hf Hf O O O O Zr O O O Zr Zr Zr O O Zr Zr O O O O O Zr O O Zr", "tags": "101111111000101100001001001001001111110001001000101111111000110011000111211211111111222211121212121221211221222221112122212122121222112111211222111111111111111111111111", "positions_angstrom": [[9.765, 5.859, 10.188], [1.604, 3.578, 8.51], [9.493, 1.757, 9.259], [1.438, 3.491, 13.498], [0.773, 6.53, 10.088], [8.107, 9.682, 9.655], [7.558, 0.435, 11.75], [7.734, 3.11, 14.717], [7.268, 8.241, 11.613], [5.848, 6.997, 8.872], [1.526, 3.075, 6.976], [8.261, 9.441, 5.245], [0.144, 3.004, 9.484], [1.726, 1.472, 6.911], [7.257, 6.711, 13.86], [1.386, 1.03, 16.09], [8.939, 3.014, 5.891], [4.393, 4.19, 6.918], [9.164, 0.213, 7.368], [5.529, 4.785, 5.86], [6.938, 3.466, 12.145], [5.599, 0.946, 6.074], [9.341, 0.075, 5.751], [2.095, 8.117, 11.685], [7.541, 5.536, 7.43], [2.897, 3.779, 6.313], [9.288, 5.68, 11.744], [0.413, 10.182, 5.489], [8.28, 0.438, 8.689], [4.923, 6.775, 15.716], [4.138, 5.215, 8.151], [7.196, 8.347, 5.877], [0.925, 2.771, 10.89], [3.506, 6.118, 10.451], [3.024, 0.125, 10.055], [0.658, 2.502, 12.472], [2.96, 9.616, 8.737], [5.55, 4.335, 14.74], [1.435, 9.415, 7.729], [3.192, 10.084, 5.841], [8.231, 4.339, 5.188], [10.624, 8.92, 13.769], [5.116, 2.912, 7.614], [6.744, 0.899, 8.404], [8.591, 6.728, 9.46], [7.1, 5.345, 5.87], [7.702, 2.66, 6.915], [7.386, 6.855, 8.373], [5.988, 8.965, 13.831], [7.171, 6.848, 5.19], [4.327, 0.476, 11.039], [4.799, 5.797, 9.48], [5.468, 3.474, 11.386], [9.793, 4.386, 9.512], [6.387, 7.71, 12.842], [2.255, 7.168, 10.37], [7.067, 9.686, 10.908], [1.708, 10.411, 6.472], [7.702, 8.119, 7.407], [9.097, 1.572, 5.1], [9.66, 9.668, 14.823], [8.933, 0.474, 14.272], [4.488, 10.1, 8.07], [6.295, 1.896, 7.212], [2.904, 8.097, 9.203], [5.475, 9.88, 10.662], [5.653, 8.899, 5.895], [4.717, 10.113, 6.46], [10.487, 3.394, 6.402], [5.638, 4.597, 10.202], [6.142, 2.87, 14.949], [4.952, 1.976, 10.901], [4.826, 6.147, 23.527], [1.416, 4.289, 17.821], [2.736, 4.384, 19.358], [6.265, 9.65, 22.0], [5.324, 2.631, 18.171], [3.826, 2.667, 19.656], [0.668, 2.495, 16.016], [8.035, 0.925, 19.446], [6.658, 8.047, 15.61], [0.992, 0.929, 12.748], [1.274, 9.703, 19.831], [6.562, 9.507, 19.851], [2.384, 6.149, 23.476], [1.014, 2.649, 21.995], [10.077, 9.649, 23.527], [5.15, 0.9, 21.709], [9.073, 9.625, 19.653], [2.756, 0.907, 19.445], [4.141, 0.871, 17.973], [10.399, 7.899, 21.712], [10.538, 9.64, 18.195], [5.151, 7.898, 21.714], [9.544, 2.894, 12.684], [10.4, 4.4, 21.711], [1.056, 4.469, 15.207], [2.384, 2.649, 23.468], [2.666, 5.711, 14.663], [8.931, 4.397, 23.104], [6.268, 2.649, 22.005], [7.929, 4.414, 19.382], [10.077, 6.148, 23.527], [2.733, 7.94, 19.409], [9.078, 2.72, 19.664], [5.15, 4.398, 21.713], [2.426, 0.896, 21.513], [4.105, 4.379, 17.802], [1.016, 6.15, 22.001], [2.384, 9.652, 23.474], [3.678, 4.396, 23.101], [7.635, 2.651, 23.483], [7.678, 4.394, 21.52], [2.743, 0.878, 15.249], [7.996, 7.864, 19.395], [7.974, 1.706, 13.126], [7.678, 0.904, 21.52], [1.283, 2.587, 19.813], [7.677, 7.898, 21.519], [4.825, 9.648, 23.524], [3.678, 0.897, 23.099], [6.556, 2.691, 19.864], [6.265, 6.147, 22.003], [1.542, 0.894, 17.738], [3.679, 7.897, 23.102], [7.635, 9.652, 23.474], [3.836, 9.625, 19.718], [2.428, 4.4, 21.515], [6.656, 0.872, 18.055], [8.93, 7.898, 23.103], [10.079, 2.647, 23.524], [10.399, 0.898, 21.709], [6.74, 7.788, 17.683], [1.3, 6.218, 19.74], [4.826, 2.646, 23.527], [9.403, 4.412, 17.802], [6.507, 6.184, 19.796], [10.515, 2.719, 18.201], [7.635, 6.15, 23.476], [1.649, 8.286, 17.706], [9.042, 6.123, 19.649], [2.428, 7.898, 21.518], [1.015, 9.649, 21.999], [8.931, 0.898, 23.104], [5.484, 9.654, 16.126], [1.025, 6.321, 16.287], [2.977, 8.851, 14.615], [5.905, 1.583, 13.869], [2.825, 7.425, 16.008], [5.076, 6.891, 12.467], [6.606, 4.391, 17.858], [3.823, 6.147, 19.578], [0.06, 6.102, 18.103], [4.375, 5.459, 13.68], [5.322, 9.744, 18.237], [9.505, 0.93, 17.968], [3.808, 0.127, 12.585], [5.283, 6.046, 18.099], [4.57, 0.155, 14.613], [8.54, 8.755, 15.537], [9.538, 7.891, 17.936], [4.308, 4.011, 12.374], [5.37, 2.179, 16.164], [9.814, 5.029, 14.6], [1.821, 9.583, 12.964], [4.077, 7.876, 17.792], [0.317, 10.238, 15.952], [8.425, 4.853, 13.279]]}, "run_times": ["melt and quench of 2 cells with the learned potential PET-MAD, 64 runs (168 atoms): 2,068 to 5,684 s each on 4 vCPUs (AMD EPYC, Intel Xeon).", "r²SCAN relaxation, 127 runs (168 atoms): 86 to 1,013 s each on 16 vCPUs (AMD EPYC, Intel Xeon).", "HSE06 single point, 4 runs (168 atoms): 453 to 601 s each on 16 vCPUs (AMD EPYC)."]}